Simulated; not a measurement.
{"formula": "BaFe2Nb2(PO4)6", "space_group": "P2_1/c", "property": "relaxed structure and formation energy", "method": {"name": "r²SCAN+U (U = 2.5 eV on Fe)", "program": "dft", "known_error": "On oxides and halides with a U in our tests, it missed measured formation enthalpies by 0.03 eV per atom and volumes by 1% on average. Its competing phases and elements may have used any of our builds. Put on one zero, their energies agreed within 0.13 meV per atom in nine of ten, but about one magnetic run in fifty ended in another state."}, "notes": ["A learned potential took the relaxation's first steps, and DFT finished it. No distortion of lower symmetry was looked for, except any that an order of spins or orbitals brings, so the crystal may be unstable against one.", "The hull is built from a list of measured and predicted phases of these elements, in the same method. Most of those were relaxed by a learned potential and then loosely by DFT, which in a few left the potential's cell as it was.", "The energies of the metals with a U, and of O₂, F₂ and Cl₂, each have a shift that is fitted to measured formation enthalpies.", "A label such as P1 counts that element's sites, in the structure's order.", "Our list of phases has no other structure of this formula, so none was compared.", "The relaxed crystal is itself among the listed phases, one from the Materials Project.", "In our tests on oxides, the gap in r²SCAN with a U missed measured ones by 0.5 eV on average, and was about as often too wide as too narrow.", "r²SCAN+U can choose the wrong magnetic order, or give one to a crystal that really has none."], "values": {"formation_energy_eV_per_atom": -2.624, "energy_above_hull_meV_per_atom": 0, "band_gap_eV": 2.87, "gap_is_direct": false, "least_direct_gap_eV": 2.88, "density_g_per_cm3": 3.41, "volume_Å3_per_atom": 13.96, "magnetic_order": "antiferromagnetic", "kind_of_order_is_decided_in_this_method": true, "net_moment_μB_per_formula_unit": 0.0, "dimensions_of_bonding": 3, "is_polar": false, "nearest_neighbours_Å": {"P–O": 1.5, "Nb–O": 1.94, "Fe–O": 1.95, "Ba–O": 2.69}, "neighbours": {"Ba": "12 O (6 at 2.69 to 2.74 and 6 at 3.33 to 3.51 Å) [6 more O at 4.12 to 4.20 Å]", "Fe": "6 O at 1.95 to 2.05 Å [FeO₆ octahedron, angles 81 to 98°]", "Nb": "6 O at 1.94 to 2.00 Å [NbO₆ octahedron, angles 87 to 93°]", "P1, P2 and P3": "4 O at 1.50 to 1.57 Å", "O1, O2 and O5": "1 P at 1.51 to 1.52 Å, 1 Fe at 2.01 to 2.05 Å (P–O–Fe 146 to 154°) and 1 Ba at 2.69 to 2.74 Å", "O3 and O4": "1 P at 1.52 Å, 1 Fe at 1.95 to 1.98 Å (P–O–Fe 140 to 146°) and 1 Ba at 3.33 to 3.43 Å", "O6": "1 P at 1.57 Å, 1 Nb at 1.97 Å (P–O–Nb 153°) and 1 Ba at 3.51 Å", "O7": "1 P at 1.50 Å and 1 Fe at 1.97 Å (P–O–Fe 146°)", "O8, O9, O10, O11 and O12": "1 P at 1.54 to 1.56 Å and 1 Nb at 1.94 to 2.00 Å (P–O–Nb 148 to 162°)"}, "shortest_distances_of_other_pairs_Å": {"Ba–Fe": 3.54, "Ba–P": 3.56}, "lowest_mixture_of_other_formulas": [{"formula": "BaFe2(P2O7)2", "space_group": "P-1", "share_of_atoms": 0.6, "formation_energy_eV_per_atom": -2.502, "structure_is_from": "the Materials Project"}, {"formula": "NbO(PO4)", "space_group": "P2_1/c", "share_of_atoms": 0.4, "formation_energy_eV_per_atom": -2.8, "structure_is_from": "the Materials Project"}], "energy_above_that_mixture_meV_per_atom": -3}, "structure": {"cell": {"a": 12.521, "b": 8.512, "c": 9.21, "beta": 95.4}, "sites": [["Ba", "2a", 0, 0, 0], ["Fe", "4e", 0.1483, 0.0009, 0.6908], ["Nb", "4e", 0.3521, 0.5009, 0.7861], ["P", "4e", 0.1063, 0.1465, 0.3551], ["P", "4e", 0.2426, 0.7172, 0.4952], ["P", "4e", 0.3895, 0.1387, 0.634], ["O", "4e", 0.0058, 0.0647, 0.286], ["O", "4e", 0.1072, 0.18, 0.8159], ["O", "4e", 0.1169, 0.1358, 0.5204], ["O", "4e", 0.1608, 0.6935, 0.0752], ["O", "4e", 0.1833, 0.6033, 0.3908], ["O", "4e", 0.2016, 0.0651, 0.2855], ["O", "4e", 0.3031, 0.0471, 0.698], ["O", "4e", 0.317, 0.6239, 0.611], ["O", "4e", 0.3173, 0.6756, 0.9159], ["O", "4e", 0.3846, 0.128, 0.4671], ["O", "4e", 0.3857, 0.1848, 0.1733], ["O", "4e", 0.5, 0.0756, 0.6976]], "relaxed_in": "r²SCAN+U (U = 2.5 eV on Fe)", "before_relaxation": {"source": "a calculated one from the Materials Project", "space_group": "P2_1/c", "cell": {"a": 12.69, "b": 8.647, "c": 9.283, "beta": 95.18}, "sites": [["Ba", "2a", 0, 0, 0], ["Fe", "4e", 0.1502, 0.0019, 0.6947], ["Nb", "4e", 0.3529, 0.501, 0.7895], ["P", "4e", 0.1063, 0.1446, 0.3583], ["P", "4e", 0.2467, 0.7172, 0.4973], ["P", "4e", 0.3895, 0.1386, 0.6406], ["O", "4e", 0.0055, 0.0676, 0.2869], ["O", "4e", 0.1102, 0.1822, 0.8216], ["O", "4e", 0.1156, 0.1317, 0.5237], ["O", "4e", 0.171, 0.6878, 0.0814], ["O", "4e", 0.1819, 0.6093, 0.3939], ["O", "4e", 0.2012, 0.0603, 0.2915], ["O", "4e", 0.303, 0.0532, 0.7096], ["O", "4e", 0.3178, 0.6181, 0.6106], ["O", "4e", 0.324, 0.682, 0.9173], ["O", "4e", 0.3824, 0.1249, 0.4739], ["O", "4e", 0.388, 0.1864, 0.1797], ["O", "4e", 0.4989, 0.0731, 0.7004]]}}, "notes_on_the_results": {"notes": ["Through its 12 O, Ba shares faces with 2 Fe, edges with 6 P, and corners with 4 Fe and 2 Nb. Through its 6 O, Fe shares a face with 1 Ba, and corners with 2 Ba and 6 P. Through its 6 O, Nb shares corners with 1 Ba and 6 P. Through its 4 O, P1 shares edges with 2 Ba, and corners with 3 Fe and 1 Nb. Through its 4 O, P2 shares an edge with 1 Ba, and corners with 2 Fe and 2 Nb. Through its 4 O, P3 shares corners with 1 Fe and 3 Nb.", "The formation energy is relative to bcc Ba, Fe's fitted energy, bcc Nb, black P (measured enthalpies usually start from red P or else from white P, which lies higher) and O₂'s fitted energy.", "Occupations of the d shells' natural orbitals, out of 1 for each spin, with U = 2.5 eV on Fe: Fe, majority 0.99 × 5 and minority 0.21 × 2, 0.09 × 2, 0.08.", "The band gap is indirect, from Γ to the zone-boundary point k = (0.5, 0.5, −0.5). The least direct gap lies at a point near k = (0.3, 0, −0.2). Here k is in the reciprocal axes of the conventional cell."]}, "run_times": {"relaxation_and_ground_state": ["The learned potential PET-OMat, first guess at the structure, which DFT may not use (70 atoms): 18 s on 4 vCPUs (AMD EPYC).", "r²SCAN+U single point, 18 runs: from 15 s (70 atoms, 8 k-points, light settings) to 76 s (70 atoms, 48 k-points, spin-polarised) on 16 vCPUs (AMD EPYC), summing to 11 min.", "r²SCAN+U relaxation (70 atoms, 12 k-points, spin-polarised, 6 steps): 55 s on 16 vCPUs (AMD EPYC).", "r²SCAN+U single point with band energies, 2 runs (70 atoms, 48 k-points, spin-polarised): 2.8 min (bands at 45 k-points) and 3.8 min (bands at 68 k-points) on 16 vCPUs (AMD EPYC).", "Together these used 5.0 vCPU-hours."]}}